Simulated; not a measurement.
{"formula": "La2Ni4Si3P", "space_group": "P4mm", "property": "electric field gradients and quadrupole couplings", "method": {"name": "r²SCAN", "program": "our DFT code", "known_error": "In our tests on 74 crystals, 83 quadrupole couplings of various elements lay typically 10% from the measured ones, and within 25% four times in five, though small ones can be far off."}, "notes": ["The gradients are for atoms at rest. Vzz is the tensor's principal value of largest size. A coupling is the size of eQVzz/h, for the isotope's tabulated quadrupole moment Q (Stone, IAEA, INDC(NDS)-0833, 2021). A site's number counts its element's sites in the structure's order."], "caution": "Some of these results are doubtful; see the notes after them.", "values": {"sites": {"La1": {"Vzz_1e21_V_per_m2": -2.87, "asymmetry": 0.0, "Vzz_axis": "along c", "isotope": "139La", "quadrupole_coupling_size_MHz": 14.3, "highest_NQR_line_MHz": 3.07}, "La2": {"Vzz_1e21_V_per_m2": 0.46, "asymmetry": 0.0, "Vzz_axis": "along c", "isotope": "139La", "quadrupole_coupling_size_MHz": 2.29, "highest_NQR_line_MHz": 0.491}, "Ni1": {"Vzz_1e21_V_per_m2": -0.93, "asymmetry": 0.97, "isotope": "61Ni", "quadrupole_coupling_size_MHz": 3.63, "highest_NQR_line_MHz": 2.08}, "Ni2": {"Vzz_1e21_V_per_m2": -0.44, "asymmetry": 0.1, "isotope": "61Ni", "quadrupole_coupling_size_MHz": 1.74, "highest_NQR_line_MHz": 0.873}, "Si1": {"Vzz_1e21_V_per_m2": 2.6, "asymmetry": 0.0}, "Si2": {"Vzz_1e21_V_per_m2": 3.17, "asymmetry": 0.0}, "Si3": {"Vzz_1e21_V_per_m2": 4.91, "asymmetry": 0.0}, "P": {"Vzz_1e21_V_per_m2": 5.08, "asymmetry": 0.0}}}, "structure": {"cell": {"a": 4.073, "c": 9.659}, "sites": [["La", "1a", 0, 0, 0], ["La", "1b", 0.5, 0.5, 0.4937], ["Ni", "2c", 0.5, 0, 0.2425], ["Ni", "2c", 0.5, 0, 0.7483], ["Si", "1a", 0, 0, 0.3634], ["Si", "1a", 0, 0, 0.6305], ["Si", "1b", 0.5, 0.5, 0.8598], ["P", "1b", 0.5, 0.5, 0.1289]], "relaxed_in": "r²SCAN", "starting_structure": "a calculated one, made by putting other elements into a structure from the Materials Project or the Crystallography Open Database and relaxing it with the learned potential PET-OMat"}, "ground_state": {"method": "r²SCAN", "program": "our DFT code", "energy_above_hull_meV_per_atom": 67, "magnetic_order": "none"}, "notes_on_the_results": {"notes": ["The gradient at Ni1 and Ni2 is less sure than the known error says. In our repeats of gradients over 0.3 × 10²¹ V/m² that passed our other checks, our DFT code's and VASP's sizes differed by over a quarter at 17 of 48 sites of Ni and 12 of 44 of Ir, against 4% of all others.", "At Ni1, Ni2, Si1, Si2, Si3 and P, a coarser mesh of k-points may change the gradient by up to a quarter, or by 0.04 × 10²¹ V/m² where it is small.", "Where the asymmetry is near 1, Vzz's sign and axis say little."]}, "run_times": {"this_property": ["Our DFT code, r²SCAN single point with electric field gradients (10 atoms, 2,352 k-points): 30 s on 16 vCPUs (AMD EPYC).", "Our DFT code, r²SCAN single point with electric field gradients (10 atoms, 1,152 k-points): 70 s on 4 vCPUs (AMD EPYC).", "Together these used 13 vCPU-minutes."]}}